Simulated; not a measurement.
{"formula": "BaSrMnSe3", "space_group": "Pnma", "property": "refractive index and optical absorption", "method": {"name": "r²SCAN+rVV10 by independent particles, moved to HSE06's gap, without excitons, local fields, phonons or spin–orbit coupling", "program": "dft", "known_error": "We have no test on magnets, and in our tests on 54 other crystals with direct gaps over 1.2 eV, it missed the refractive index measured below the gap by 3% on average."}, "notes": ["In a magnet one shift for all transitions is crude, and those within an ion's own shell, which colour many such crystals, are missing.", "The onsets share the error of HSE06's gap. In our tests on eight chalcogenides of divalent manganese, HSE06 missed the measured gap by 0.3 eV on average, and was about 1 eV too narrow in the one oxide.", "The remaining notes are on the crystal's structure and ground state.", "Without a U, the gap in r²SCAN+rVV10 of a compound with moments on an open d shell can be several times too narrow.", "r²SCAN+rVV10 can choose the wrong magnetic order, or give one to a crystal that really has none."], "caution": "Some of these results are doubtful; see the notes after them.", "values": {"refractive_index_at_long_wavelengths": 2.34, "electronic_permittivity": 5.48, "refractive_index_at_589_nm": 2.49, "refractive_index_at_589_nm_by_polarisation": {"along a": 2.47, "along b": 2.52, "along c": 2.48}, "birefringence_at_long_wavelengths": 0.04, "birefringence_at_589_nm": 0.054, "abbe_number": null, "onset_of_direct_absorption_at_1_per_μm_eV": 3.04, "onset_above_band_gap_eV": 0.38, "onset_of_direct_absorption_at_10_per_μm_eV": 3.47, "direct_absorption_at_589_nm_per_μm": 0, "efficiency_of_an_ideal_solar_cell_0.5_μm_thick_by_direct_absorption_percent": 4.0}, "structure": {"cell": {"a": 9.051, "b": 4.428, "c": 17}, "sites": [["Ba", "4c", 0.0784, 0.25, 0.2082], ["Sr", "4c", 0.2514, 0.25, 0.9574], ["Mn", "4c", 0.1254, 0.25, 0.6313], ["Se", "4c", 0.0028, 0.25, 0.4024], ["Se", "4c", 0.1869, 0.25, 0.7764], ["Se", "4c", 0.371, 0.25, 0.563]], "relaxed_in": "r²SCAN+rVV10", "starting_structure": "a calculated one from the Open Quantum Materials Database"}, "ground_state": {"method": "r²SCAN+rVV10", "program": "dft", "energy_above_hull_meV_per_atom": 21, "magnetic_order": "antiferromagnetic"}, "notes_on_the_results": {"notes": ["Every transition is moved up by 0.64 eV, which makes the least direct gap 2.66 eV, as in HSE06. That is also its band gap.", "The transition across r²SCAN+rVV10's least direct gap is forbidden or nearly so: its Kane energy 2|p|²/m is under 0.01 eV. The first transition at that point whose mean Kane energy is 1 eV or more lies 0.92 eV higher.", "Direct absorption that is under 1 per μm, but can still matter in a thick piece, begins at the least direct gap of 2.66 eV.", "The polarisations' onsets lie close together: their spread, from where one reaches 1 per μm to where all do, is 0.04 eV.", "Up to 10 eV, the mean ε₂, smoothed by 0.1 eV, has peaks of 6.1 at 4.7 eV and 8.0 at 7.1 eV.", "The mean index rises by 0.1351 from 656 to 486 nm, for an Abbe number of 11.0, which doesn't count, since the crystal absorbs at or near those wavelengths.", "Sunlight (AM1.5G) offers 4.5 mA/cm² above the band gap of 2.66 eV, of which a film 500 nm thick on a mirror, with no reflection at its front, absorbs 1.9. With only the radiative loss of a perfect absorber with that gap, a film's efficiency would be 4.0%.", "The order of its spins splits polarisations that the given structure makes alike, so the spread of the onsets is unsure, and the birefringence may owe something to that order.", "The remaining notes are on the crystal's structure and ground state.", "Another structure of this formula, one from OQMD in space group Pnma too but with its atoms arranged differently, lies 9 meV per atom below the crystal."]}, "run_times": {"this_property": ["HSE06 single point (48 atoms, 4 k-points, spin-polarised): 68 s on 32 vCPUs (Intel Xeon).", "r²SCAN+rVV10 single point with independent-particle optics (48 atoms, 36 k-points, 18-point k-mesh for the optics, 692 bands, k·p interpolation between the k-points, spin-polarised): 5.8 min on 16 vCPUs (AMD EPYC).", "r²SCAN+rVV10 single point with independent-particle optics (48 atoms, 36 k-points, 1 k-point for the optics, 207 empty bands, spin-polarised): 8.9 min on 16 vCPUs (Intel Xeon).", "Together these used 4.5 vCPU-hours."]}}